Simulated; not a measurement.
{"formula": "C16H28N2O10PtS4", "space_group": "P-1", "property": "relaxed structure and formation energy", "method": {"name": "r²SCAN+rVV10", "program": "dft", "known_error": "On molecular and organic crystals with hydrogen in our tests, none with a Hubbard U, it put 14 formation energies 0.1 eV per atom below their measured enthalpies, and made volumes 5% too small, on average. Its competing phases and elements may have used any of our builds. Put on one zero, their energies agreed within 0.13 meV per atom in nine of ten, but about one magnetic run in fifty ended in another state."}, "notes": ["The values with spin–orbit coupling rest on a further run, with no atom moved. All the others leave it out.", "The hull is built from a list of measured and predicted phases of these elements, in the same method. Most of those were relaxed by a learned potential and then loosely by DFT, which in a few left the potential's cell as it was.", "In our tests the cohesive energies of 22 transition metals missed by 0.4 eV per atom on average, and a compound carries its elements' errors in proportion.", "The formation energy leaves out zero-point energy, which matters with so much hydrogen, and in our tests those of compounds rich in N–H bonds lay 0.06 to 0.19 eV per atom below their measured enthalpies.", "The cohesive energy is relative to free atoms, and not to free molecules.", "An organic compound can lie far above the hull and still keep, since its bonds change only over high barriers.", "The groups are judged by their atoms' distances, and leave out bonds to metals.", "A label such as H1 counts that element's sites, in the structure's order.", "The formation energy is relative to N₂ molecules, H₂ molecules, fcc Pt, graphite, O₂ molecules and orthorhombic S₈.", "Our list of phases has no other structure of this formula, so none was compared.", "With spin–orbit coupling a gap in r²SCAN+rVV10 is usually too narrow, so it needn't be nearer the real one than the gap without."], "caution": "Some of these results are doubtful; see the notes after them.", "values": {"formation_energy_eV_per_atom": -0.485, "energy_above_hull_meV_per_atom": 131, "cohesive_energy_eV_per_atom": 4.51, "band_gap_eV": 1.27, "gap_is_direct": false, "least_direct_gap_eV": 1.43, "density_g_per_cm3": 2.11, "volume_Å3_per_atom": 9.42, "magnetic_order": "none", "formation_energy_with_spin_orbit_eV_per_atom": -0.484, "band_gap_with_spin_orbit_eV": 1.16, "least_direct_gap_with_spin_orbit_eV": 1.27, "covalent_groups_of_non_metals_per_formula_unit": {"C6H12NO2": 2, "H2O": 2, "C2O2S2": 2}, "dimensions_of_bonding": 0, "is_polar": false, "nearest_neighbours_Å": {"H–O": 0.97, "N–H": 1.04, "H–C": 1.09, "C–O": 1.22, "C–S": 1.71, "Pt–S": 2.29}, "neighbours": {"N": "2 H at 1.04 Å (106° apart) and 2 C at 1.49 Å (C–N–C 113°)", "H1 and H8": "1 O at 0.97 to 0.98 Å, facing 1 O at 1.83 to 1.88 Å (O–H···O 160 to 163°)", "H2, H3, H4, H5, H6, H7, H12, H13 and H14": "1 C at 1.09 to 1.10 Å", "H9 and H10": "1 N at 1.04 Å, facing 1 O at 1.76 to 1.90 Å (N–H···O 155 to 174°)", "H11": "1 O at 1.02 Å, facing 1 O at 1.56 Å (O–H···O 170°)", "Pt": "4 S at 2.29 Å [PtS₄ square]", "C1 and C3": "2 H at 1.09 to 1.10 Å (106 to 107° apart) and 2 C at 1.51 to 1.54 Å (C–C–C 109 to 110°)", "C2 and C8": "2 H at 1.09 Å (109° apart), 1 N at 1.49 Å and 1 C at 1.51 to 1.52 Å (N–C–C 110°)", "C4 and C6": "1 O at 1.23 to 1.24 Å, 1 C at 1.54 Å and 1 S at 1.71 to 1.72 Å", "C5": "1 H at 1.10 Å and 3 C (1 at 1.51, 1 at 1.52 and 1 at 1.54 Å)", "C7": "2 O at 1.22 and 1.31 Å (124° apart) and 1 C at 1.51 Å", "O1": "2 H at 0.97 and 0.98 Å (109° apart)", "O2, O3 and O4": "1 C at 1.22 to 1.24 Å", "O5": "1 H at 1.02 Å and 1 C at 1.31 Å", "S1 and S2": "1 C at 1.71 to 1.72 Å and 1 Pt at 2.29 Å (C–S–Pt 106°)"}, "lowest_mixture_of_other_formulas": [{"formula": "H2O", "space_group": "R-3", "share_of_atoms": 0.492, "formation_energy_eV_per_atom": -1.067, "structure_is_from": "the Materials Project"}, {"formula": "C", "share_of_atoms": 0.262}, {"formula": "(NH4)2S", "space_group": "Fm-3m", "share_of_atoms": 0.135, "formation_energy_eV_per_atom": -0.377, "structure_is_from": "OQMD"}, {"formula": "(NH4)2S5", "space_group": "P2_1/c", "share_of_atoms": 0.061, "formation_energy_eV_per_atom": -0.3, "structure_is_from": "the Materials Project"}, {"formula": "PtS2", "space_group": "P-3m1", "share_of_atoms": 0.049, "formation_energy_eV_per_atom": -0.444, "structure_is_from": "the Materials Project"}], "energy_above_that_mixture_meV_per_atom": 131}, "structure": {"cell": {"a": 6.114, "b": 8.314, "c": 12.527, "alpha": 103.74, "beta": 95.8, "gamma": 108.72}, "sites": [["N", "2i", 0.2689, 0.367, 0.817], ["H", "2i", -0.0125, 0.3425, 0.3591], ["H", "2i", -0.018, 0.0557, 0.6707], ["H", "2i", 0.0051, 0.44, 0.7461], ["H", "2i", 0.0894, 0.7202, 0.1804], ["H", "2i", 0.0951, 0.1354, 0.4961], ["H", "2i", 0.11, 0.3534, 0.5566], ["H", "2i", 0.218, 0.8638, 0.388], ["H", "2i", 0.2178, 0.8278, 0.7215], ["H", "2i", 0.2934, 0.2597, 0.8377], ["H", "2i", 0.309, 0.4664, 0.8924], ["H", "2i", 0.3491, 0.7411, 0.5783], ["H", "2i", 0.3837, 0.5416, 0.2064], ["H", "2i", 0.4049, 0.1657, 0.6496], ["H", "2i", 0.428, 0.5497, 0.7328], ["Pt", "1a", 0, 0, 0], ["C", "2i", 0.0348, 0.8259, 0.3478], ["C", "2i", 0.021, 0.3196, 0.7607], ["C", "2i", 0.1316, 0.2368, 0.5755], ["C", "2i", 0.3127, 0.7604, 0.0262], ["C", "2i", 0.3865, 0.2861, 0.6347], ["C", "2i", 0.4339, 0.9304, 0.1234], ["C", "2i", 0.4394, 0.6551, 0.4382], ["C", "2i", 0.4416, 0.428, 0.7458], ["O", "2i", 0.1821, 0.7155, 0.6643], ["O", "2i", 0.2832, 0.5091, 0.4116], ["O", "2i", 0.4023, 0.6456, 0.0149], ["O", "2i", 0.3851, 0.0578, 0.8159], ["O", "2i", 0.4724, 0.7795, 0.5317], ["S", "2i", 0.0548, 0.7345, 0.9436], ["S", "2i", 0.3103, 0.0901, 0.1463]], "relaxed_in": "r²SCAN+rVV10", "before_relaxation": {"source": "a measured one from the Crystallography Open Database", "space_group": "P-1", "cell": {"a": 6.254, "b": 8.408, "c": 12.758, "alpha": 104.23, "beta": 95.4, "gamma": 107.96}, "sites": [["N", "2i", 0.2872, 0.3685, 0.8192], ["H", "2i", 0, 0.347, 0.371], ["H", "2i", 0.0128, 0.0684, 0.6728], ["H", "2i", 0.0154, 0.4183, 0.7498], ["H", "2i", 0.0582, 0.7267, 0.1866], ["H", "2i", 0.1283, 0.1383, 0.5129], ["H", "2i", 0.1339, 0.3348, 0.5617], ["H", "2i", 0.1644, 0.8564, 0.3792], ["H", "2i", 0.185, 0.814, 0.676], ["H", "2i", 0.3101, 0.2749, 0.8374], ["H", "2i", 0.3146, 0.4567, 0.8834], ["H", "2i", 0.37, 0.753, 0.56], ["H", "2i", 0.3876, 0.5421, 0.2136], ["H", "2i", 0.4251, 0.1824, 0.6565], ["H", "2i", 0.4412, 0.5375, 0.7338], ["Pt", "1a", 0, 0, 0], ["C", "2i", 0.0046, 0.8258, 0.3423], ["C", "2i", 0.0448, 0.3158, 0.7643], ["C", "2i", 0.1589, 0.2343, 0.5814], ["C", "2i", 0.3021, 0.7591, 0.0239], ["C", "2i", 0.4048, 0.2873, 0.6393], ["C", "2i", 0.4211, 0.9277, 0.1199], ["C", "2i", 0.4243, 0.6546, 0.4322], ["C", "2i", 0.4545, 0.4301, 0.7481], ["O", "2i", 0.178, 0.7237, 0.6603], ["O", "2i", 0.2722, 0.5153, 0.4062], ["O", "2i", 0.3879, 0.6445, 0.0142], ["O", "2i", 0.4066, 0.0629, 0.8209], ["O", "2i", 0.4621, 0.7775, 0.5253], ["S", "2i", 0.0567, 0.7381, 0.9412], ["S", "2i", 0.3053, 0.0903, 0.1414]]}}, "measured": ["The calculation began from the structure of COD 7007383 (Adams et al., Dalton transactions, 2006, doi:10.1039/b604319d)."], "notes_on_the_results": {"notes": ["DFT reaches this structure both by itself and after a learned potential has taken the relaxation's first steps. No distortion of lower symmetry was looked for, except any that an order of spins or orbitals brings, so the crystal may be unstable against one.", "Its volume ends 5% smaller than in the measured structure from which it began. The calculation leaves out thermal and zero-point expansion.", "The strongest bonds, judged by their lengths, form separate C₆H₁₂O₂N, PtC₄O₄S₄ and H₂O groups, and the shortest contact between those is H–O at 1.56 Å. Between atoms other than H it is O–O at 2.57 Å.", "No moments survive from a start with parallel spins.", "The band gap is indirect, from the zone-boundary point k = (0, 0, 0.5) to the zone-boundary point k = (0.5, −0.5, 0.5). The least direct gap lies at the zone-boundary point k = (0.5, −0.5, 0). Here k is in the reciprocal axes of the conventional cell.", "In our tests on crystals of molecules, so narrow a gap in r²SCAN+rVV10 was typically 25 to 40% narrower than HSE06's."]}, "run_times": {"relaxation_and_ground_state": ["The learned potential PET-MAD, first guess at the structure, which DFT may not use (61 atoms): 62 s on 4 vCPUs (AMD EPYC).", "r²SCAN+rVV10 single point, 4 runs (61 atoms): from 11 s (12 k-points) to 70 s (80 k-points, spin-polarised) on 16 vCPUs, summing to 1.9 min.", "r²SCAN+rVV10 relaxation, 3 runs (61 atoms): from 26 s (80 k-points, 2 steps) to 58 s (24 k-points, 13 steps) on 16 vCPUs, summing to 1.9 min.", "r²SCAN+rVV10 single point with band energies, 3 runs (61 atoms, 24 k-points): from 10 s (bands at 15 k-points) to 54 s (bands at 110 k-points) on 16 vCPUs, summing to 1.8 min.", "r²SCAN+rVV10+SOC single point with band energies, 2 runs (61 atoms, 12 k-points): 16 s (with a search for the band edges over many further k-points) and 28 s (bands at 14 k-points) on 16 vCPUs (AMD EPYC).", "Together these used 1.8 vCPU-hours."]}}